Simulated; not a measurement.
{"material": "AlN/In₀.₁₂₅Al₀.₅Ga₀.₃₇₅N on AlN(0001)", "family": "junctions of wurtzite nitrides and oxides", "design": {"substrate": "AlN", "face": "0001", "first": "AlN", "second": "In0.125Al0.5Ga0.375N"}, "junction": "AlN/In₀.₁₂₅Al₀.₅Ga₀.₃₇₅N on AlN(0001)", "substrate": "AlN", "face": "0001", "method": "VASP. Each layer is strained to the substrate's lattice and relaxed in r²SCAN+rVV10. Its band edges are HSE06's, plus the shift that spin–orbit coupling gives the valence edge in r²SCAN. A superlattice of the two, relaxed in r²SCAN, lines them up. An alloy's conduction edge is the centre of its lowest unfolded valley.", "check_against_measurements": {"summary": "Against ten measured wurtzite junctions, all with GaN or ZnO as one side, changes in the barrier for holes were worse than predicting none. That comes from ScAlN on GaN, which missed a second-hand value (Jin et al., 2020, as quoted by Lonergan et al., 2026) by 0.79 eV. Our DFT code gives the same barrier within 0.01, and the cause is unchecked. Scandium was left out of these rules after that was seen. The other nine missed by 0.07 on average, where their measured barriers average only 0.11 and none is over 0.25, so they miss the bar too. Of four barriers for electrons, two came out at about half the measured value, and one at over twice it. Larger barriers are unchecked, and the gaps weren't scored.", "properties": {"barrier for electrons": {"bar": "missed, with only four measured junctions against the six needed, which were 0.18 eV off on barriers that average 0.33", "least_change_taken_as_resolved": "0.35 eV"}, "barrier for holes": {"bar": "missed, with an error in a change of 0.25 eV, or 0.09 without one junction with scandium, where predicting no change has 0.17 and the bar is half of that", "least_change_taken_as_resolved": "0.35 eV"}}, "failed": {"barrier for holes, counting one junction with scandium, which was then left out of the family": "an error in a change of 0.25 eV, against a bar of 0.09 and 0.17 for predicting no change"}}, "limits": "The atoms are at rest and the interfaces abrupt. Each layer is taken as coherent and uniform, whether or not it could be grown so. This method's gaps are mostly too small, by up to about 0.3 eV in cubic III–V compounds, 0.5 in cubic II–VI ones and 0.9 in ZnO, so it can close a narrow gap that is really open. On this polar face the layers' polarisation gives them fields. The barriers are the steps at the interfaces, without those. An alloy's small cell can split its top valence bands without any strain, which lifts its valence edge. The small cell also mixes the valleys, so the conduction edge can lie 0.3 eV above the cell's lowest level, and is then uncertain by about 0.1. The line-up is the mean over two cuts of the alloy's cell, of which the first is shown.", "definition": "A barrier is the step in energy that a carrier meets in passing from the first layer into the second, as the mean of the superlattice's two interfaces. For electrons it is the second layer's conduction edge less the first's, and for holes the first layer's valence edge less the second's.", "barriers_eV": {"HSE06": {"electrons": -1.356, "holes": -0.757}, "HSE06 with spin–orbit coupling": {"electrons": -1.356, "holes": -0.755}}, "alignment_as_calculated": "of type I, with both carriers in the second layer", "fields_along_0001_in_the_superlattices_layers_MV_per_cm": [6.4, -4.4], "first_layer": {"material": "AlN", "cell": "four atoms", "unstrained_a_by_Vegards_law_A": 3.102, "mean_strain_in_plane_percent": 0.0, "strain_along_growth_axis_percent": 0.0, "mean_tensile_stress_in_plane_GPa": 0.0, "mean_bond_lengths_A": {"Al–N": 1.888}, "band_gap_eV": {"HSE06": 5.637, "HSE06 with spin–orbit coupling": 5.636}, "HSE06_valleys_above_conduction_edge_eV": {"Γ": [-0.0], "U": [0.67, 0.67, 0.67], "K": [0.71], "M": [1.55, 1.55, 1.55]}, "r2SCAN_splitting_of_top_two_valence_bands_eV": 0.223, "structure_before_relaxing": {"cell_A": [[3.102, 0.0, 0.0], [-1.551, 2.686, 0.0], [0.0, 0.0, 4.97]], "symbols": ["Al", "N", "Al", "N"], "positions_A": [[-0.0, 1.791, 1.242], [-0.0, 1.791, 3.106], [1.551, 0.895, 3.728], [1.551, 0.895, 0.621]]}, "structure_after_relaxing": {"cell_A": [[3.102, 0.0, 0.0], [-1.551, 2.686, 0.0], [0.0, 0.0, 4.97]], "symbols": ["Al", "N", "Al", "N"], "positions_A": [[0.0, 1.791, 1.226], [-0.0, 1.791, 3.123], [1.551, 0.895, 3.711], [1.551, 0.895, 0.638]]}}, "second_layer": {"material": "In0.125Al0.5Ga0.375N", "cell": "one special quasirandom structure of 32 atoms", "unstrained_a_by_Vegards_law_A": 3.187, "mean_strain_in_plane_percent": -2.67, "strain_along_growth_axis_percent": 1.7, "mean_tensile_stress_in_plane_GPa": -12.4, "mean_bond_lengths_A": {"Al–N": 1.878, "Ga–N": 1.933, "In–N": 2.074}, "band_gap_eV": {"HSE06": 3.524, "HSE06 with spin–orbit coupling": 3.526}, "HSE06_valleys_above_conduction_edge_eV": {"Γ": [0.0], "U": [1.67, 1.63, 1.67], "K": [2.05], "M": [2.72, 2.63, 2.66]}, "r2SCAN_splitting_of_top_two_valence_bands_by_strain_and_the_cells_low_symmetry_eV": 0.14, "structure_before_relaxing": {"cell_A": [[6.204, 0.0, 0.0], [-3.102, 5.373, 0.0], [0.0, 0.0, 10.452]], "symbols": ["Al", "N", "Ga", "N", "Ga", "N", "Al", "N", "Ga", "N", "Al", "N", "In", "N", "Al", "N", "Al", "N", "Ga", "N", "Ga", "N", "Al", "N", "Al", "N", "In", "N", "Al", "N", "Ga", "N"], "positions_A": [[-0.0, 1.791, 1.307], [-0.0, 1.791, 3.266], [1.551, 0.895, 3.92], [1.551, 0.895, 0.653], [-0.0, 1.791, 6.533], [-0.0, 1.791, 8.492], [1.551, 0.895, 9.146], [1.551, 0.895, 5.879], [-1.551, 4.477, 1.307], [-1.551, 4.477, 3.266], [-0.0, 3.582, 3.92], [-0.0, 3.582, 0.653], [-1.551, 4.477, 6.533], [-1.551, 4.477, 8.492], [-0.0, 3.582, 9.146], [-0.0, 3.582, 5.879], [3.102, 1.791, 1.307], [3.102, 1.791, 3.266], [4.653, 0.895, 3.92], [4.653, 0.895, 0.653], [3.102, 1.791, 6.533], [3.102, 1.791, 8.492], [4.653, 0.895, 9.146], [4.653, 0.895, 5.879], [1.551, 4.477, 1.307], [1.551, 4.477, 3.266], [3.102, 3.582, 3.92], [3.102, 3.582, 0.653], [1.551, 4.477, 6.533], [1.551, 4.477, 8.492], [3.102, 3.582, 9.146], [3.102, 3.582, 5.879]]}, "structure_after_relaxing": {"cell_A": [[6.204, 0.0, 0.0], [-3.102, 5.373, 0.0], [0.0, 0.0, 10.458]], "symbols": ["Al", "N", "Ga", "N", "Ga", "N", "Al", "N", "Ga", "N", "Al", "N", "In", "N", "Al", "N", "Al", "N", "Ga", "N", "Ga", "N", "Al", "N", "Al", "N", "In", "N", "Al", "N", "Ga", "N"], "positions_A": [[-0.01, 1.791, 1.286], [-0.013, 1.826, 3.19], [1.556, 0.911, 3.853], [1.538, 0.949, 0.645], [0.012, 1.807, 6.535], [-0.004, 1.795, 8.533], [1.532, 0.918, 9.227], [1.561, 1.005, 5.788], [-1.533, 4.483, 1.274], [-1.433, 4.501, 3.213], [0.023, 3.581, 3.859], [0.046, 3.548, 0.629], [-1.493, 4.496, 6.643], [-1.524, 4.498, 8.744], [0.012, 3.567, 9.215], [0.137, 3.557, 5.753], [3.11, 1.77, 1.255], [3.119, 1.685, 3.111], [4.649, 0.885, 3.895], [4.663, 0.895, 0.609], [3.103, 1.767, 6.607], [3.088, 1.738, 8.566], [4.654, 0.891, 9.167], [4.658, 0.854, 5.888], [1.533, 4.493, 1.272], [1.436, 4.515, 3.133], [3.083, 3.57, 3.953], [3.058, 3.563, 0.703], [1.529, 4.477, 6.581], [1.487, 4.5, 8.492], [3.06, 3.575, 9.21], [2.996, 3.553, 6.045]]}}, "superlattice_before_relaxing": {"cell_A": [[6.204, 0.0, 0.0], [-3.102, 5.373, 0.0], [0.0, 0.0, 30.598]], "symbols": ["Al", "N", "Al", "N", "Al", "N", "Al", "N", "Al", "N", "Al", "N", "Al", "N", "Al", "N", "Al", "N", "Al", "N", "Al", "N", "Al", "N", "Al", "N", "Al", "N", "Al", "N", "Al", "N", "Al", "N", "Al", "N", "Al", "N", "Al", "N", "Al", "N", "Al", "N", "Al", "N", "Al", "N", "Al", "N", "Ga", "N", "Ga", "N", "Al", "N", "Ga", "N", "Al", "N", "In", "N", "Al", "N", "Al", "N", "Ga", "N", "Ga", "N", "Al", "N", "Al", "N", "In", "N", "Al", "N", "Ga", "N", "Al", "N", "Ga", "N", "Ga", "N", "Al", "N", "Al", "N", "Ga", "N", "Al", "N", "In", "N"], "positions_A": [[-0.0, 1.791, 1.226], [-0.0, 1.791, 3.123], [1.551, 0.895, 3.711], [1.551, 0.895, 0.638], [-0.0, 1.791, 6.196], [-0.0, 1.791, 8.093], [1.551, 0.895, 8.681], [1.551, 0.895, 5.608], [-0.0, 1.791, 11.166], [-0.0, 1.791, 13.063], [1.551, 0.895, 13.651], [1.551, 0.895, 10.578], [-1.551, 4.477, 1.226], [-1.551, 4.477, 3.123], [-0.0, 3.582, 3.711], [-0.0, 3.582, 0.638], [-1.551, 4.477, 6.196], [-1.551, 4.477, 8.093], [-0.0, 3.582, 8.681], [-0.0, 3.582, 5.608], [-1.551, 4.477, 11.166], [-1.551, 4.477, 13.063], [-0.0, 3.582, 13.651], [-0.0, 3.582, 10.578], [3.102, 1.791, 1.226], [3.102, 1.791, 3.123], [4.653, 0.895, 3.711], [4.653, 0.895, 0.638], [3.102, 1.791, 6.196], [3.102, 1.791, 8.093], [4.653, 0.895, 8.681], [4.653, 0.895, 5.608], [3.102, 1.791, 11.166], [3.102, 1.791, 13.063], [4.653, 0.895, 13.651], [4.653, 0.895, 10.578], [1.551, 4.477, 1.226], [1.551, 4.477, 3.123], [3.102, 3.582, 3.711], [3.102, 3.582, 0.638], [1.551, 4.477, 6.196], [1.551, 4.477, 8.093], [3.102, 3.582, 8.681], [3.102, 3.582, 5.608], [1.551, 4.477, 11.166], [1.551, 4.477, 13.063], [3.102, 3.582, 13.651], [3.102, 3.582, 10.578], [-0.01, 1.791, 16.197], [-0.013, 1.826, 18.101], [1.556, 0.911, 18.763], [1.538, 0.949, 15.555], [0.012, 1.807, 21.446], [-0.004, 1.795, 23.443], [1.532, 0.918, 24.138], [1.561, 1.005, 20.698], [-1.533, 4.483, 16.184], [-1.433, 4.501, 18.123], [0.023, 3.581, 18.769], [0.046, 3.548, 15.539], [-1.493, 4.496, 21.554], [-1.524, 4.498, 23.655], [0.012, 3.567, 24.125], [0.137, 3.557, 20.663], [3.11, 1.77, 16.166], [3.119, 1.685, 18.022], [4.649, 0.885, 18.806], [4.663, 0.895, 15.52], [3.103, 1.767, 21.518], [3.088, 1.738, 23.477], [4.654, 0.891, 24.077], [4.658, 0.854, 20.798], [1.533, 4.493, 16.183], [1.436, 4.515, 18.044], [3.083, 3.57, 18.864], [3.058, 3.563, 15.614], [1.529, 4.477, 21.491], [1.487, 4.5, 23.402], [3.06, 3.575, 24.121], [2.996, 3.553, 20.955], [-0.01, 1.791, 26.655], [-0.013, 1.826, 28.559], [1.556, 0.911, 29.222], [1.538, 0.949, 26.013], [-1.533, 4.483, 26.643], [-1.433, 4.501, 28.582], [0.023, 3.581, 29.227], [0.046, 3.548, 25.997], [3.11, 1.77, 26.624], [3.119, 1.685, 28.48], [4.649, 0.885, 29.264], [4.663, 0.895, 25.978], [1.533, 4.493, 26.641], [1.436, 4.515, 28.502], [3.083, 3.57, 29.322], [3.058, 3.563, 26.072]]}, "superlattice_after_relaxing": {"cell_A": [[6.204, 0.0, 0.0], [-3.102, 5.373, 0.0], [0.0, 0.0, 30.598]], "symbols": ["Al", "N", "Al", "N", "Al", "N", "Al", "N", "Al", "N", "Al", "N", "Al", "N", "Al", "N", "Al", "N", "Al", "N", "Al", "N", "Al", "N", "Al", "N", "Al", "N", "Al", "N", "Al", "N", "Al", "N", "Al", "N", "Al", "N", "Al", "N", "Al", "N", "Al", "N", "Al", "N", "Al", "N", "Al", "N", "Ga", "N", "Ga", "N", "Al", "N", "Ga", "N", "Al", "N", "In", "N", "Al", "N", "Al", "N", "Ga", "N", "Ga", "N", "Al", "N", "Al", "N", "In", "N", "Al", "N", "Ga", "N", "Al", "N", "Ga", "N", "Ga", "N", "Al", "N", "Al", "N", "Ga", "N", "Al", "N", "In", "N"], "positions_A": [[-0.001, 1.798, 1.198], [-0.0, 1.795, 3.1], [1.548, 0.896, 3.725], [1.554, 0.897, 0.614], [0.001, 1.791, 6.216], [0.002, 1.791, 8.101], [1.554, 0.894, 8.696], [1.548, 0.896, 5.61], [0.002, 1.79, 11.178], [0.002, 1.789, 13.061], [1.549, 0.898, 13.67], [1.555, 0.894, 10.584], [-1.53, 4.483, 1.237], [-1.537, 4.483, 3.124], [-0.0, 3.58, 3.73], [0.002, 3.585, 0.553], [-1.553, 4.476, 6.206], [-1.55, 4.477, 8.094], [0.001, 3.583, 8.696], [0.001, 3.579, 5.614], [-1.55, 4.477, 11.188], [-1.55, 4.476, 13.079], [0.005, 3.576, 13.664], [0.002, 3.583, 10.584], [3.101, 1.773, 1.257], [3.102, 1.778, 3.137], [4.656, 0.897, 3.726], [4.648, 0.894, 0.614], [3.103, 1.793, 6.203], [3.103, 1.791, 8.092], [4.653, 0.895, 8.695], [4.657, 0.897, 5.612], [3.105, 1.79, 11.186], [3.106, 1.79, 13.075], [4.66, 0.895, 13.67], [4.654, 0.894, 10.582], [1.529, 4.483, 1.244], [1.537, 4.483, 3.128], [3.103, 3.583, 3.7], [3.1, 3.58, 0.79], [1.554, 4.476, 6.206], [1.553, 4.476, 8.095], [3.104, 3.581, 8.696], [3.103, 3.583, 5.597], [1.554, 4.477, 11.184], [1.555, 4.477, 13.071], [3.103, 3.581, 13.68], [3.105, 3.581, 10.584], [-0.003, 1.791, 16.186], [-0.008, 1.826, 18.099], [1.557, 0.911, 18.756], [1.545, 0.934, 15.556], [0.01, 1.806, 21.431], [-0.008, 1.797, 23.439], [1.529, 0.921, 24.12], [1.563, 1.007, 20.699], [-1.534, 4.479, 16.193], [-1.433, 4.499, 18.135], [0.027, 3.579, 18.761], [0.036, 3.554, 15.544], [-1.49, 4.497, 21.54], [-1.526, 4.5, 23.65], [0.01, 3.568, 24.111], [0.142, 3.557, 20.663], [3.111, 1.775, 16.156], [3.116, 1.687, 18.02], [4.651, 0.882, 18.782], [4.665, 0.896, 15.559], [3.107, 1.765, 21.506], [3.088, 1.739, 23.475], [4.652, 0.894, 24.069], [4.659, 0.852, 20.792], [1.541, 4.485, 16.166], [1.44, 4.507, 18.037], [3.082, 3.567, 18.862], [3.073, 3.564, 15.574], [1.53, 4.479, 21.483], [1.484, 4.504, 23.402], [3.058, 3.577, 24.103], [2.997, 3.553, 20.96], [-0.01, 1.795, 26.644], [-0.008, 1.831, 28.561], [1.551, 0.897, 29.23], [1.532, 0.954, 26.0], [-1.537, 4.489, 26.608], [-1.436, 4.507, 28.548], [0.0, 3.589, 29.221], [0.043, 3.548, 25.989], [3.101, 1.771, 26.606], [3.101, 1.68, 28.47], [4.643, 0.891, 29.232], [4.66, 0.897, 25.981], [1.525, 4.492, 26.628], [1.422, 4.512, 28.501], [3.087, 3.574, 29.276], [3.052, 3.565, 26.066]]}, "run_times": ["r²SCAN+rVV10 relaxation of a strained layer in VASP, 2 runs (4 to 32 atoms): 98 to 1,346 s each on 16 vCPUs (AMD EPYC, Intel Xeon).", "r²SCAN and HSE06 levels of a strained layer in VASP, 2 runs (4 to 32 atoms): 66 to 1,471 s each on 16 vCPUs (AMD EPYC, Intel Xeon).", "r²SCAN levels of a strained layer, without and with spin–orbit coupling, in VASP, 2 runs (4 to 32 atoms): 37 to 894 s each on 16 vCPUs (AMD EPYC, Intel Xeon).", "r²SCAN relaxation of the superlattice in VASP, 2 runs (96 atoms): 2,241 to 2,581 s each on 60 vCPUs (AMD EPYC)."]}